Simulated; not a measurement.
{"formula": "InPS4", "space_group": "I-4", "property": "relaxed structure and ground state", "method": {"name": "BLYP", "program": "dft", "in_general": "The crystal is relaxed with density functional theory in a plane-wave PAW code, using BLYP, a GGA functional, with spin. DFT starts from a learned potential's guess (PET-MAD or PET-OMat) where that lies near the starting structure, and from the starting structure too where the guess goes far. A few collinear magnetic orders are tried wherever a moment survives, and the relaxation keeps the starting symmetry unless such an order lowers it. All this is at 0 K, for perfectly ordered crystals, without zero-point energy, spin–orbit coupling, a Hubbard U or long-range dispersion forces."}, "values": {"volume_Å3_per_atom": 28.8, "density_g_per_cm3": 2.63, "formation_energy_eV_per_atom": -0.36, "band_gap_eV": 2.11, "least_direct_gap_eV": 2.24, "magnetic_order": "none"}, "structure": {"cell": {"a": 6.065, "c": 9.395}, "sites": [["In", "2a", 0, 0, 0], ["P", "2c", 0, 0.5, 0.25], ["S", "8g", 0.1988, 0.2856, 0.3671]], "relaxed_in": "BLYP", "starting_structure": "a measured one from the Crystallography Open Database", "before_relaxation": {"space_group": "I-4", "cell": {"a": 5.623, "c": 9.058}, "sites": [["In", "2a", 0, 0, 0], ["P", "2c", 0, 0.5, 0.25], ["S", "8g", 0.1943, 0.2611, 0.3698]]}}, "measured": ["Measured at an unlisted temperature: a = 5.623 Å and c = 9.058 Å (Diehl and Carpentier, Acta Crystallographica B 34, 1097, 1978; COD 2106498). The relaxed volume is 20.7% larger. In the measured cell, the relaxed fractional coordinates put every atom within 0.15 Å of its measured place."], "notes_on_the_results": {"notes": ["Relaxed InPS₄: space group I-4, 6 atoms in the primitive cell, 28.80 Å³ per atom, 2.63 g/cm³", "Neighbours: In has 4 S at 2.57 Å [InS₄ tetrahedron, angles 104 to 122°]. P has 4 S at 2.09 Å. S has 1 P at 2.09 Å and 1 In at 2.57 Å (P–S–In 111°).", "Formation energy: −0.360 eV per atom, from tetragonal In (space group I4/mmm), black P (space group Cmce; measured enthalpies start from red P or else from white P, which lies higher) and orthorhombic S₈ (space group Fddd).", "Magnetism: no moments survive from a start with parallel spins.", "Band gap (BLYP): 2.11 eV, indirect, from the zone-boundary point k = (0.5, 0.5, 0) to Γ. The least direct gap is 2.24 eV, at the zone-boundary point k = (0.5, 0.5, 0). Here k is in the reciprocal axes of the conventional cell."]}, "run_times": {"this_calculation": ["BLYP single point, 2 runs (6 atoms): 6 s (4×4×4 k-mesh, spin-polarised) and 6 s (6×6×6 k-mesh) on 4 vCPUs (AMD EPYC).", "BLYP relaxation (6 atoms, 4×4×4 k-mesh, 7 steps): 7 s on 4 vCPUs (AMD EPYC).", "BLYP single point with band energies, 2 runs (6 atoms, 4×4×4 k-mesh): 4 s (bands at 18 k-points) and 6 s (bands at 62 k-points) on 4 vCPUs (AMD EPYC).", "Together these used 1.9 vCPU-minutes."]}}